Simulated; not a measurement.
{"formula": "HgAsS2", "space_group": "C2", "property": "relaxed structure and formation energy", "method": {"name": "r²SCAN+rVV10", "program": "dft", "known_error": "On layered crystals in our tests, it missed measured formation enthalpies by 0.08 eV per atom and volumes by 1.9% on average. Its competing phases and elements may have used any of our builds. Put on one zero, their energies agreed within 0.13 meV per atom in nine of ten, but about one magnetic run in fifty ended in another state."}, "notes": ["A learned potential took the relaxation's first steps, and DFT finished it. No distortion of lower symmetry was looked for, except any that an order of spins or orbitals brings, so the crystal may be unstable against one.", "The values with spin–orbit coupling rest on a further run, with no atom moved. All the others leave it out.", "The hull is built from a list of measured and predicted phases of these elements, in the same method. Most of those were relaxed by a learned potential and then loosely by DFT, which in a few left the potential's cell as it was.", "A label such as S1 counts that element's sites, in the structure's order.", "Our list of phases has no other structure of this formula, so none was compared.", "The gap in r²SCAN+rVV10 is typically 20 to 30% too narrow, by our tests."], "values": {"formation_energy_eV_per_atom": -0.155, "energy_above_hull_meV_per_atom": 47, "cohesive_energy_eV_per_atom": 2.64, "band_gap_eV": 1.27, "gap_is_direct": false, "least_direct_gap_eV": 1.81, "density_g_per_cm3": 5.79, "volume_Å3_per_atom": 24.36, "magnetic_order": "none", "formation_energy_with_spin_orbit_eV_per_atom": -0.158, "band_gap_with_spin_orbit_eV": 1.27, "least_direct_gap_with_spin_orbit_eV": 1.79, "dimensions_of_bonding": 2, "is_polar": true, "nearest_neighbours_Å": {"As–S": 2.25, "Hg–S": 2.4}, "neighbours": {"Hg": "5 S (2 at 2.40 to 2.42 and 3 at 2.94 to 3.22 Å, the nearest two 170° apart) and 1 As at 3.22 Å [1 more As at 3.55 Å]", "As": "2 S at 2.25 and 2.28 Å, 1 As at 2.50 Å and 1 Hg at 3.22 Å", "S1": "1 As at 2.25 Å and 2 Hg at 2.40 and 3.22 Å", "S2": "1 As at 2.28 Å and 3 Hg (1 at 2.42, 1 at 2.94 and 1 at 3.14 Å)"}, "lowest_mixture_of_other_formulas": [{"formula": "As4S4", "space_group": "P2_1/c", "share_of_atoms": 0.5, "formation_energy_eV_per_atom": -0.163, "structure_is_from": "the Materials Project"}, {"formula": "HgS", "space_group": "P3_221", "share_of_atoms": 0.5, "formation_energy_eV_per_atom": -0.242, "structure_is_from": "the Materials Project"}], "energy_above_that_mixture_meV_per_atom": 47}, "structure": {"cell": {"a": 12.001, "b": 5.678, "c": 6.574, "beta": 119.54}, "sites": [["Hg", "4c", 0.1947, 0, 0.1551], ["As", "4c", 0.0449, 0.6039, 0.3638], ["S", "4c", 0.0657, 0.9957, 0.3409], ["S", "4c", 0.1439, 0.5192, 0.9641]], "relaxed_in": "r²SCAN+rVV10", "before_relaxation": {"source": "a calculated one from the Alexandria database", "space_group": "C2", "cell": {"a": 12.123, "b": 6.012, "c": 6.793, "beta": 117.85}, "sites": [["Hg", "4c", 0.1952, 0, 0.1595], ["As", "4c", 0.043, 0.625, 0.3611], ["S", "4c", 0.0572, 0.9978, 0.3264], ["S", "4c", 0.1403, 0.5344, 0.9478]]}}, "notes_on_the_results": {"notes": ["Through its 5 S, Hg shares edges with 3 Hg, and corners with 2 Hg (Hg–S–Hg 138°). That count leaves out As.", "The strongest bonds, judged by their lengths, form layers, and the shortest contact between those is Hg–S at 2.94 Å. The longer bonds between the layers would make it count as three-dimensional if all were about 0.1 Å shorter, so calling it layered says little about how firmly the layers hold.", "The formation energy is relative to solid Hg, grey As and orthorhombic S₈.", "No moments survive from a start with parallel spins.", "The band gap is indirect, from a point near k = (0, 0.33, 0) to the zone-boundary point k = (1, 0, −0.5). The least direct gap lies at the zone-boundary point k = (1, 0, −0.5). Here k is in the reciprocal axes of the conventional cell."]}, "run_times": {"relaxation_and_ground_state": ["The learned potential PET-MAD, first guess at the structure, which DFT may not use (8 atoms): 10 s on 4 vCPUs (AMD EPYC).", "r²SCAN+rVV10 single point, 2 runs (8 atoms): 12 s (36 k-points) and 27 s (48 k-points, spin-polarised) on 4 vCPUs (Intel Xeon).", "r²SCAN+rVV10 relaxation (8 atoms, 48 k-points, 11 steps): 45 s on 4 vCPUs (Intel Xeon).", "r²SCAN+rVV10 relaxation (8 atoms, 240 k-points, 7 steps): 25 s on 16 vCPUs (Intel Xeon).", "r²SCAN+rVV10 single point with band energies (8 atoms, 48 k-points, bands at 108 k-points): 12 s on 16 vCPUs (Intel Xeon).", "r²SCAN+rVV10 single point with band energies, 2 runs (8 atoms, 48 k-points): 24 s (bands at 25 k-points) and 36 s (bands at 54 k-points) on 4 vCPUs (Intel Xeon).", "r²SCAN+rVV10+SOC single point with band energies (8 atoms, 36 k-points, bands at 12 k-points): 10 s on 16 vCPUs (Intel Xeon).", "Together these used 23 vCPU-minutes."]}}